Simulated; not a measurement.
{"film": "amorphous Ga–Zn oxide (Ga:Zn = 1:5)", "defect": "one added H", "method": "Plane-wave PAW DFT in VASP 6.6.1, with the potentials In_d, Ga_d_GW, Zn, O and H, at 450 eV, in a periodic amorphous cell of about 72 metal atoms, made self-consistent at the one k-point (¼, ¼, ¼). Each run begins with a rough one in PBEsol, which in a charged cell gives a BRMIX warning, as it starts from neutral atoms. Every run is a single point at a structure that r²SCAN relaxed in our DFT code, in a cell that a learned potential had quenched. A defect's structure is a minimum from a search about one site. It needn't be the lowest there, nor its charge the stable one. The cell has one defect for about 100 O, and a uniform background cancels any charge. Its O are matched to the perfect film's by the least movement, which also names any vacant site, and a distance from the defect is from the nearest of that site and its H. r²SCAN and LAK are meta-GGAs, and HSE06 is a screened hybrid. A shift is a core electron's binding energy, as XPS sees it, less its element's mean in the perfect cell. An initial-state shift has no hole, and is that of the depth of r²SCAN's 1s level, for the metals too. A shift with the hole comes from the cost in total energy of taking an electron from one atom's O 1s, In 3d, Ga 2p or Zn 2p shell and out of the cell, while the valence electrons relax, without spin, and the atoms and the other core electrons are held. That cost less the 1s level's depth is set against its mean over eight O, or two atoms of that metal, drawn at random from the perfect cell, and the difference is added to the initial-state shift. A defect's cell is aligned with the perfect one on the levels of the half of the atoms that lie furthest from the defect. The atoms described are any hydroxyl's O, the nearest metal to any H on metal and, where electrons are trapped, the nearby metal or pair of metals whose spheres gain most s electrons in r²SCAN. Beside an H, those must also match the metals that hold the electrons in our DFT code. If that leaves no O or no metal, the most changed one is added, which is that within 4 Å whose 1s level the defect moves most, up or down. In, Ga and Zn count as bonded to O within 2.65, 2.35 and 2.5 Å, and to H within 2.45, 2.2 and 2.25, and H to O within 1.3.", "film's_making": "The film is modelled by 7 cubic, periodic and stoichiometric cells of 150 atoms, with no surface and no hydrogen of their own. A learned potential cooled each from a melt, at 30 K/ps from 1,900 to 700 K, at no pressure. Most compositions were cooled more slowly, but those like this one then tend to crystallise. 1 more of this film's cells was dropped for beginning to crystallise. r²SCAN relaxed the cells to zero pressure, though a cube keeps a shear stress of about 1 GPa, and aged them: it put a vacancy (neutral, and +2) or a proton at each O, or a hydride beside each metal atom, relaxed, undid that and relaxed again, and kept any form that was over 0.04 eV lower with no O–O or metal–metal bond. A wider search can still find lower ones. A sputtered or ALD film isn't made so, and its structure may differ.", "known_errors": "An initial-state shift can have the wrong sign beside a defect: in our first 450 or so defects, r²SCAN's hole added 0.4 to 1.0 eV at a hydroxyl, and took 0.3 to 1.0 eV from a metal with trapped electrons, 0.2 ± 0.1 from a hydride's metal and 0.1 ± 0.2 from an O beside a vacancy. Beside a charged defect that was alone, with no free carriers, the shifts would be roughly 0.2 eV higher for each positive charge and lower for each negative one, which can be 100% of them, and that isn't added. The few drawn atoms leave the zero of the shifts with a hole unsure by about 0.04 eV, or 8% of a shift of 0.5 eV. In five defects' cells, a cutoff of 600 eV or four k-points moved r²SCAN's shifts by at most 0.01 eV, or 2% of their mean size. Between gases, such shifts were within about 5% of those of PySCF with all electrons, though each metal had only two or three gases. No larger cell was tried, and no second code has repeated a film.", "lab_check": "Against hydroxyls' measured O 1s shifts in eight crystalline hydroxides and oxyhydroxides, r²SCAN's were 14% (0.16 eV) off on average, mostly too small, which passes our bar of 25%. LAK's and HSE06's were 12% off. In amorphous InGaZnO₄, ZnGa₂O₄ and ZnAl₂O₄, seven separations of O 1s from a metal's line, less the same in that metal's own oxide, were 92% (0.23 eV) off in r²SCAN, which misses that bar, though the sources themselves scatter by 0.1 to 0.3 eV. The shifts of metal–metal bonds in GaSe and InSe had the right sign and were 33% too small, but are too few for a test. No shift at a vacancy or a hydride was checked.", "series": "XPS shifts: added H atoms in amorphous Ga–Zn oxide (Ga:Zn = 1:5)", "cell": {"name": "cell 3, site 146", "atoms_with_no_defect": "Ga12 Zn60 O78", "side_Å": 12.41, "film's_density_g/cm³": 5.27}, "charge": "−1", "hydrogen_is": "a hydroxyl", "atoms_within_4_Å_of_the_defect_or_described_below,_by_their_numbers_in_this_cell,_xyz_in_Å": "H 150: 0.00 0.00 0.00; O 93: -0.35 -0.70 -0.61; Zn 53: 0.53 2.15 0.04; Zn 60: -0.44 0.55 -2.20; Zn 17: -1.48 -1.30 1.23; Zn 66: 1.18 -2.04 -0.20; Zn 15: 2.09 0.52 1.27; Zn 65: -0.46 1.59 2.18; O 147: 0.00 -2.43 1.58; O 119: -1.86 0.24 2.23; O 83: -0.15 2.43 -1.78; O 105: 2.47 -1.43 1.21; O 140: 1.39 0.52 -2.97; O 146: 2.48 -1.60 -1.67; O 77: 3.22 1.04 -0.33; Ga 11: 2.87 0.24 -1.89; O 123: -1.25 3.05 1.04; O 135: -3.15 -1.51 0.19; Zn 12: -2.87 -1.30 -1.73; O 74: -1.94 -0.18 -3.10; Zn 27: 1.44 -1.48 -3.37; Zn 54: 1.63 -2.52 2.64", "about_this_form": ["In r²SCAN this form's highest filled level lies over the conduction edge or within 0.3 eV of it, so in a larger cell the band may take its electrons.", "Its H is bonded as at charge +1, and metals nearby trap the two further electrons. Except in Ga-rich films with no In, such forms nearly always lie over their site's form at +1 in HSE06, even with the Fermi level at the conduction edge."], "atoms": [{"line": "O 1s of atom 93", "is": "a hydroxyl's O", "neighbours_(and_how_many_O_each_metal_has)": "Zn at 2.03 Å (4 O), Zn at 2.07 Å (5 O), Zn at 2.24 Å (4 O); H at 0.993 Å", "from_the_defect_Å": 0.99, "in_the_perfect_film": "Zn at 1.98 Å (4 O), Zn at 1.99 Å (4 O), Zn at 2.00 Å (4 O), Zn at 2.05 Å (4 O)", "moved_from_there_Å": 0.95, "initial-state_shift_in_r²SCAN_eV": 0.58, "of_which_the_change_from_the_perfect_film_eV": 0.71, "shift_with_the_hole_eV": {"r²SCAN": 0.74, "LAK": 0.84, "HSE06": 0.72}}, {"line": "Zn 2p of atom 53", "is": "a metal with a share of the trapped electrons", "neighbours": "O at 1.96, 1.98 and 2.23 Å; nearest metal Zn at 2.42 Å", "from_the_defect_Å": 2.22, "in_the_perfect_film": "O at 1.98, 1.99, 2.03 and 2.12 Å; nearest metal Zn at 2.65 Å", "moved_from_there_Å": 0.22, "s_electrons_gained_in_r²SCAN": 0.13, "initial-state_shift_in_r²SCAN_eV": 0.78, "of_which_the_change_from_the_perfect_film_eV": 0.81, "shift_with_the_hole_eV": {"r²SCAN": -0.09, "LAK": -0.1, "HSE06": -0.2}}], "other_atoms_within_4_Å": {"columns": "the atom (and its neighbours), its distance from the defect in Å, its initial-state shift in r²SCAN, and the change in that from the perfect film, in eV", "rows": ["Zn 60 (4 O) 2.31 0.06 0.34", "Zn 17 (4 O) 2.33 -0.08 0.38", "Zn 66 (5 O, was 4 O) 2.36 -0.10 -0.10", "Zn 15 (3 O, was 4 O) 2.50 0.11 -0.09", "Zn 65 (3 O, was 4 O) 2.73 -0.09 0.05", "O 147 (Zn4) 2.90 -0.54 -0.30", "O 119 (GaZn2) 2.92 -0.53 -0.02", "O 83 (Zn4) 3.01 0.07 0.67", "O 105 (Zn4) 3.10 -0.32 -0.05", "O 140 (GaZn3) 3.32 -0.01 0.20", "O 146 (GaZn3) 3.39 0.19 -0.06", "O 77 (GaZn2) 3.40 -0.28 -0.05", "Ga 11 (4 O) 3.45 -0.23 -0.12", "O 123 (Zn4) 3.46 -0.51 -0.25", "O 135 (GaZn3) 3.50 0.17 -0.09", "Zn 12 (4 O) 3.60 0.54 0.04", "O 74 (Zn4) 3.66 0.29 -0.01", "Zn 27 (4 O) 3.95 0.09 0.06", "Zn 54 (4 O) 4.00 0.03 -0.10"]}, "initial-state_shifts_in_r²SCAN_of_the_cell's_77_O_other_than_a_hydroxyl's": {"mean_change_from_the_perfect_film_of_the_10_within_4_Å_eV": 0.0, "greatest_eV": {"here": 0.96, "at_the_same_sites_in_the_perfect_film": 0.77}, "number_over_+0.8_eV": {"here": 1, "at_the_same_sites_in_the_perfect_film": 0}}, "rough_addition_to_the_shifts_beside_the_defect_if_it_were_alone,_with_no_background_or_free_carriers,_as_a_point_charge_in_the_film's_calculated_static_permittivity_eV": -0.24, "mean_seconds_for_one_hole_on_16_vCPUs,_with_the_last_two_starting_from_r²SCAN's_orbitals": {"the start in PBEsol": 216, "r²SCAN": 268, "LAK": 327, "HSE06": 2396}, "run_times": ["r²SCAN ground state, with core levels and field gradients, in VASP, 2 runs (150 to 151 atoms): 328 to 329 s each on 16 vCPUs (AMD EPYC).", "single points with a core hole in r²SCAN, then LAK, then HSE06, in VASP, 2 runs (151 atoms): 2,964 to 3,453 s each on 16 vCPUs (AMD EPYC, Intel Xeon).", "LAK ground state, with core levels and field gradients, in VASP (151 atoms): 360 s on 16 vCPUs (AMD EPYC).", "HSE06 ground state, with core levels and field gradients, in VASP (151 atoms): 2,165 s on 16 vCPUs (AMD EPYC)."]}